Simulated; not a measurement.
{"material": "amorphous SiO₂/largely crystalline HfO₂ with an oxide layer of 75% Sr and 25% Y", "family": "dipole layers between amorphous silica and largely crystalline hafnia", "design": {"dopant": "Y", "codopant": "Sr", "share": 75}, "added_cations_1e14_per_cm2": {"Sr": 5.44, "Y": 1.81}, "method": "Learned potentials made this structure. NEP89 quenched the two films, and PET-MAD relaxed them, and then, with every mass set to 25 u, melted the middle of the stack at 5000 K, held it at 3200 K for 4.5 ps, cooled it to 1400 K in 9 ps and then to 100 K, and relaxed it. r²SCAN at 500 eV (PAW, Γ point, dipole correction) then relaxed it for up to 12 steps, towards 0.12 eV/Å. Atoms tagged 0 stayed where the potentials put them, and those tagged 2 moved as one body. The undoped stacks' and crystalline oxides' values were calculated beforehand in the DFT code, with the same PAW files. A threshold shift is the vacuum step of a blank, which is the same stack with a layer of HfO₂, less this stack's.", "check_against_measurements": "This method missed its check: for six elements, differences between mean shifts were 0.32 V off, where 0.25 was allowed and predicting no change gives 0.44. That supports a large change's direction, and not its size. The other quantities are unchecked. Measured with Sr alone, in other stacks: the most negative of five caps of unknown dose (Kirsch et al., Applied Physics Letters, 2008), whose shifts were 0.25 to 0.6 V in size (Sivasubramani et al., VLSI Symposium 2007). Measured with Y alone, in other stacks: −0.14 V for 0.1 nm of its oxide, and −0.22 V for 0.7 nm (Zheng et al., IEEE Transactions on Electron Devices, 2022).", "limits": "There is no silicon channel, gate metal or fixed charge, and the layer was put at the interface by hand. The potentials have no explicit long-range electrostatics. PET-MAD's energies favour large dipoles more than r²SCAN's do, so it probably exaggerates differences between layers. The slab's free faces can set its gap. The melt's height is fixed by an assumed volume for each oxide, which the added thickness mostly repeats.", "note": "This is one small glass. Its step scatters from glass to glass by 0.6 to 1.2 V, depending on the layer, so only the mean of many is a prediction. A state's shares are as the DFT code divides it among the atoms, and another division would give other shares.", "zero_of_the_shifts": "The blank only adds HfO₂ to HfO₂, which should shift nothing, yet its vacuum step lies 0.26 ± 0.05 V from that of the stack with no layer, for an unknown cause. So the zero of these shifts is unsure by about that much, and those from the blank were mostly more negative than the measured ones.", "threshold_shift_of_all_cells_V": {"mean": -1.021, "standard_error": 0.069, "cells": 126, "mean_from_the_stack_with_no_layer": -0.76}, "r2SCAN": {"vacuum_step_hafnia_less_silica_eV": 0.054, "slab_gap_eV": 3.917, "highest_filled_state_shares": {"Si": 0.0, "O": 0.96, "Hf": 0.04, "Sr": 0.0, "Y": 0.0}, "lowest_empty_state_shares": {"Si": 0.1, "O": 0.59, "Hf": 0.04, "Sr": 0.26, "Y": 0.01}, "threshold_shift_V": -2.136, "largest_force_left_eV_per_angstrom": 0.171, "dopants": {"Sr": {"effective_coordination_number": 5.5, "oxygen_bond_angstrom": 2.587, "share_of_its_oxygens_on_Si": 0.45, "share_of_its_oxygens_on_Hf": 0.61}, "Y": {"effective_coordination_number": 6.13, "oxygen_bond_angstrom": 2.293, "share_of_its_oxygens_on_Si": 0.42, "share_of_its_oxygens_on_Hf": 0.75}}, "Si_O_Si_bridges": 43, "oxygens_on_one_Si": 10, "O_O_bonds": 0}, "structure_from_the_learned_potentials": {"cell_angstrom": [10.5, 10.5, 29.0], "elements": "Si Si Si O O Si O Si O O O O O Si O Si O Si O O O Si O O Si O O O O O Si Si Si O Si Si O Si O O O O Si O Si O O O O O Si Si O O O Si Si O O O Si O O Si O O O O O O O O Hf O O O Hf O O O O O O O O O O O Hf Hf O O O O Hf O Hf Hf Hf Hf Hf O O O O Hf O Hf O Hf Hf O O O O Hf O O Hf O Hf Hf Hf O O Hf Hf O Hf Hf O O O O Hf O O O O O O O O O Sr Sr O Sr O O O Sr O O Y O O Sr O Y Sr", "tags": "10000010011110101010001000001111110011000001101000111111111011110110100012221221221222211111122111212121121212221121112221122111221221211122122111111111111111111", "positions_angstrom": [[4.288, 6.17, 11.842], [4.351, 6.326, 8.792], [2.448, 8.462, 7.943], [2.838, 4.144, 6.103], [7.627, 9.33, 5.245], [5.653, 1.527, 7.692], [5.238, 0.752, 9.024], [7.677, 0.293, 5.939], [6.146, 0.677, 6.373], [10.348, 4.659, 12.876], [7.928, 7.07, 12.527], [3.753, 6.28, 10.291], [2.5, 9.674, 12.288], [7.079, 5.138, 6.045], [9.9, 7.95, 13.826], [1.261, 4.443, 6.352], [2.153, 3.769, 10.313], [0.442, 7.311, 6.293], [0.479, 10.407, 13.564], [1.574, 8.473, 6.559], [0.241, 3.421, 5.551], [9.214, 2.897, 5.868], [7.987, 4.505, 11.642], [8.537, 1.519, 5.208], [8.112, 7.9, 5.875], [5.745, 7.101, 8.633], [7.882, 7.853, 7.496], [10.353, 6.924, 7.744], [10.087, 3.69, 10.334], [0.396, 0.031, 10.976], [0.123, 7.491, 9.255], [9.379, 10.102, 10.594], [7.42, 5.993, 11.467], [0.548, 6.091, 10.076], [7.291, 6.694, 8.485], [4.309, 4.074, 6.781], [5.013, 10.002, 13.335], [8.259, 7.67, 14.004], [3.362, 9.729, 8.291], [4.557, 2.524, 7.093], [8.149, 4.062, 5.483], [8.451, 0.153, 7.357], [8.473, 1.536, 8.225], [9.568, 8.576, 9.899], [3.878, 0.056, 9.56], [7.405, 5.312, 7.637], [1.48, 8.372, 9.234], [3.285, 7.091, 7.857], [7.002, 2.208, 8.295], [9.685, 7.836, 5.441], [4.082, 9.278, 12.297], [9.441, 3.752, 11.887], [7.87, 6.494, 9.967], [4.036, 7.669, 12.428], [8.924, 2.308, 12.39], [0.349, 9.078, 14.613], [1.347, 0.296, 12.239], [8.859, 0.907, 9.665], [9.956, 9.876, 15.69], [4.376, 4.826, 8.216], [2.875, 2.469, 11.039], [4.51, 9.686, 10.759], [1.899, 1.834, 12.251], [0.826, 4.456, 9.618], [0.984, 4.418, 7.972], [2.847, 1.222, 9.949], [1.652, 8.218, 14.846], [9.368, 2.627, 7.465], [8.022, 6.577, 15.166], [7.318, 6.586, 5.31], [1.026, 5.926, 5.715], [5.529, 4.662, 5.855], [1.588, 9.705, 19.594], [3.777, 6.407, 21.969], [6.264, 1.161, 23.728], [3.777, 9.907, 21.971], [5.296, 2.929, 19.397], [6.306, 6.408, 21.771], [1.059, 6.403, 21.792], [4.985, 4.76, 20.148], [6.263, 4.658, 23.726], [3.465, 1.153, 23.789], [5.839, 5.8, 11.673], [8.704, 8.155, 23.792], [1.019, 4.654, 23.748], [6.264, 8.164, 23.721], [9.034, 2.9, 21.977], [8.298, 4.353, 16.78], [8.394, 1.444, 19.495], [6.228, 6.136, 16.34], [2.128, 1.16, 19.42], [2.001, 1.695, 16.329], [4.487, 6.248, 17.572], [6.306, 9.914, 21.767], [2.316, 6.404, 23.372], [4.1, 10.496, 16.0], [3.951, 6.332, 19.423], [8.556, 5.024, 18.554], [10.151, 1.152, 22.272], [0.104, 1.29, 16.818], [7.557, 9.905, 23.356], [9.556, 2.189, 15.337], [1.061, 9.905, 21.791], [7.247, 6.416, 18.142], [2.237, 5.086, 19.597], [2.316, 2.903, 23.371], [6.268, 9.416, 17.378], [10.148, 4.652, 22.274], [4.964, 8.02, 20.081], [7.557, 6.405, 23.359], [2.316, 9.904, 23.372], [9.033, 9.903, 21.975], [10.438, 8.272, 20.122], [0.596, 10.012, 17.966], [6.308, 2.903, 21.769], [1.462, 3.064, 19.572], [5.114, 1.091, 20.117], [3.404, 3.041, 18.639], [7.556, 2.901, 23.358], [3.464, 8.154, 23.788], [4.895, 4.657, 22.252], [5.802, 9.744, 15.322], [5.639, 9.727, 19.26], [1.061, 2.898, 21.79], [3.779, 2.906, 21.973], [0.709, 6.443, 19.632], [3.449, 1.169, 17.59], [8.336, 10.139, 11.794], [4.894, 8.158, 22.25], [4.896, 1.157, 22.252], [7.627, 9.1, 14.362], [1.02, 8.156, 23.749], [8.703, 4.651, 23.79], [2.306, 7.674, 19.13], [10.15, 8.155, 22.274], [10.101, 4.686, 20.121], [10.188, 1.268, 20.194], [5.41, 1.942, 17.586], [1.02, 1.156, 23.749], [8.706, 1.151, 23.79], [3.588, 9.856, 18.567], [9.034, 6.404, 21.98], [3.463, 4.656, 23.787], [7.374, 3.231, 19.074], [6.654, 1.516, 11.23], [8.817, 8.753, 17.863], [5.379, 7.706, 15.416], [10.017, 4.642, 15.334], [7.597, 10.188, 19.551], [5.792, 4.331, 15.588], [4.346, 2.628, 11.65], [3.218, 8.226, 16.652], [6.764, 1.107, 14.837], [0.25, 2.983, 18.02], [8.729, 0.655, 13.913], [10.074, 6.288, 17.982], [8.642, 1.147, 17.602], [4.169, 3.3, 14.11], [3.401, 5.235, 12.781], [7.174, 2.543, 16.418], [1.325, 6.657, 12.618]]}, "structure_after_r2SCAN": {"cell_angstrom": [10.5, 10.5, 29.0], "elements": "Si Si Si O O Si O Si O O O O O Si O Si O Si O O O Si O O Si O O O O O Si Si Si O Si Si O Si O O O O Si O Si O O O O O Si Si O O O Si Si O O O Si O O Si O O O O O O O O Hf O O O Hf O O O O O O O O O O O Hf Hf O O O O Hf O Hf Hf Hf Hf Hf O O O O Hf O Hf O Hf Hf O O O O Hf O O Hf O Hf Hf Hf O O Hf Hf O Hf Hf O O O O Hf O O O O O O O O O Sr Sr O Sr O O O Sr O O Y O O Sr O Y Sr", "tags": "10000010011110101010001000001111110011000001101000111111111011110110100012221221221222211111122111212121121212221121112221122111221221211122122111111111111111111", "positions_angstrom": [[4.364, 6.162, 11.825], [4.351, 6.326, 8.792], [2.448, 8.462, 7.943], [2.838, 4.144, 6.103], [7.627, 9.33, 5.245], [5.653, 1.527, 7.692], [5.251, 0.741, 9.012], [7.677, 0.293, 5.939], [6.146, 0.677, 6.373], [10.683, 4.53, 12.888], [7.556, 7.49, 12.378], [3.764, 6.31, 10.296], [2.519, 9.605, 12.272], [7.079, 5.138, 6.045], [9.736, 8.131, 13.6], [1.261, 4.443, 6.352], [2.144, 3.786, 10.294], [0.442, 7.311, 6.293], [0.51, 10.474, 13.509], [1.574, 8.473, 6.559], [0.241, 3.421, 5.551], [9.214, 2.897, 5.868], [8.312, 4.941, 11.959], [8.537, 1.519, 5.208], [8.112, 7.9, 5.875], [5.745, 7.101, 8.633], [7.882, 7.853, 7.496], [10.353, 6.924, 7.744], [10.057, 3.775, 10.33], [0.476, 0.002, 10.917], [0.125, 7.503, 9.253], [9.436, 10.135, 10.555], [7.426, 6.164, 11.489], [0.574, 6.117, 10.068], [7.291, 6.694, 8.485], [4.309, 4.074, 6.781], [5.035, 10.209, 13.106], [8.089, 7.997, 13.832], [3.362, 9.729, 8.291], [4.557, 2.524, 7.093], [8.149, 4.062, 5.483], [8.451, 0.153, 7.357], [8.473, 1.536, 8.225], [9.575, 8.596, 9.873], [3.875, 0.081, 9.522], [7.405, 5.312, 7.637], [1.483, 8.378, 9.226], [3.285, 7.091, 7.857], [7.002, 2.208, 8.295], [9.685, 7.836, 5.441], [4.115, 9.276, 12.222], [9.546, 3.864, 11.937], [7.898, 6.5, 9.946], [4.237, 7.686, 12.41], [8.865, 2.458, 12.313], [0.227, 9.126, 14.488], [1.401, 0.275, 12.195], [8.961, 0.922, 9.621], [9.878, 9.953, 15.573], [4.376, 4.826, 8.216], [2.878, 2.491, 10.998], [4.487, 9.652, 10.674], [1.946, 1.807, 12.201], [0.819, 4.484, 9.615], [0.984, 4.418, 7.972], [2.858, 1.26, 9.885], [1.481, 8.184, 14.728], [9.368, 2.627, 7.465], [7.774, 6.979, 15.015], [7.318, 6.586, 5.31], [1.026, 5.926, 5.715], [5.529, 4.662, 5.855], [1.59, 10.004, 19.389], [3.739, 6.741, 21.696], [6.227, 1.495, 23.455], [3.74, 10.241, 21.697], [5.279, 3.298, 19.065], [6.269, 6.742, 21.498], [1.022, 6.737, 21.519], [4.951, 5.086, 19.873], [6.226, 4.993, 23.452], [3.427, 1.488, 23.515], [5.883, 5.671, 11.572], [8.666, 8.489, 23.518], [0.981, 4.988, 23.475], [6.226, 8.498, 23.448], [8.996, 3.234, 21.703], [8.607, 4.567, 16.38], [8.254, 1.704, 19.291], [6.082, 6.49, 16.084], [1.988, 1.488, 19.076], [1.913, 2.086, 16.105], [4.368, 6.612, 17.333], [6.268, 10.248, 21.494], [2.278, 6.738, 23.098], [3.999, 10.882, 15.711], [3.908, 6.661, 19.197], [8.634, 5.251, 18.152], [10.114, 1.486, 21.998], [0.098, 1.433, 16.772], [7.519, 10.24, 23.083], [9.648, 2.246, 15.199], [1.023, 10.24, 21.517], [7.214, 6.561, 17.803], [2.198, 5.421, 19.307], [2.278, 3.237, 23.098], [6.197, 9.746, 17.155], [10.111, 4.986, 22.001], [4.942, 8.343, 19.825], [7.519, 6.739, 23.085], [2.278, 10.239, 23.099], [8.996, 10.237, 21.701], [10.404, 8.612, 19.865], [0.671, 10.157, 17.692], [6.271, 3.238, 21.495], [1.408, 3.433, 19.326], [5.18, 1.461, 19.819], [3.353, 3.356, 18.427], [7.519, 3.236, 23.084], [3.426, 8.488, 23.514], [4.858, 4.991, 21.979], [5.735, 10.072, 15.167], [5.596, 10.05, 19.049], [1.023, 3.233, 21.516], [3.742, 3.24, 21.699], [0.673, 6.781, 19.392], [3.398, 1.526, 17.338], [8.415, 10.201, 11.763], [4.856, 8.492, 21.977], [4.859, 1.491, 21.978], [7.544, 9.457, 14.24], [0.982, 8.49, 23.475], [8.665, 4.986, 23.516], [2.293, 8.019, 18.958], [10.112, 8.489, 22.0], [10.102, 4.985, 19.834], [10.073, 1.59, 19.896], [5.333, 2.336, 17.232], [0.983, 1.49, 23.475], [8.669, 1.485, 23.517], [3.577, 10.228, 18.35], [8.996, 6.738, 21.706], [3.425, 4.99, 23.513], [7.354, 3.539, 18.683], [6.454, 1.25, 11.502], [8.75, 8.918, 17.642], [5.185, 8.109, 15.199], [10.71, 4.368, 15.384], [7.575, 10.405, 19.292], [5.81, 4.637, 15.432], [4.349, 2.655, 11.59], [3.086, 8.591, 16.464], [6.684, 1.499, 14.506], [0.236, 3.321, 17.745], [8.774, 0.841, 13.811], [10.075, 6.651, 17.738], [8.613, 1.429, 17.417], [4.318, 3.235, 14.058], [3.464, 5.274, 12.791], [7.237, 2.911, 16.143], [1.366, 6.654, 12.613]]}, "run_times": ["melt and quench of 2 cells with the learned potential PET-MAD, 64 runs (161 atoms): 2,506 to 7,075 s each on 4 vCPUs (AMD EPYC, Intel Xeon).", "r²SCAN relaxation, 128 runs (161 atoms): 135 to 1,122 s each on 16 vCPUs (AMD EPYC, Intel Xeon).", "HSE06 single point, 4 runs (161 atoms): 545 to 1,214 s each on 16 vCPUs (AMD EPYC, Intel Xeon)."]}